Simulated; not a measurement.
{"formula": "CaBi6V4O20", "space_group": "P-1", "property": "doping limits", "method": {"name": "r²SCAN supercells of the charged native defects, at one k-point, corrected for their size, and set against HSE06's band edges", "program": "VASP 6.6.1, with our DFT code for the band edges and the permittivity, and pydefect 0.10.1 for the correction", "known_error": "Where two crystals' limits differed by 0.75 eV or more, the one with the lower value had reached the higher measured carrier density in 26 of 26 p-type pairs, mostly against three oxides, and 36 of 47 n-type ones, and in wide gaps the limits can be too hopeful by 0.7 eV or more."}, "notes": ["The limits are from vacancies of Ca, Bi, V and O; the vacancy of a whole VO₄ ion; interstitial Ca, Bi, V and O; the antisites O on Ca, O on V, O on Bi, Ca on O, V on O, V on Ca, V on Bi, Bi on O, Bi on Ca, Ca on V, Ca on Bi and Bi on V. Of the sites of O, only three were calculated. Net charges are in brackets, with any spin. With its electrons paired, each is taken at its usual charges, or, if it has none, at growing charges of both signs, up to one that is too great for it, and beyond 4 only as far as its ions' full charges lead. Unpaired electrons are tried where one of those states has a level for them. A listed state needn't be the defect's stable one anywhere in the gap, and at a high charge may include carriers that the host traps beside it. No molecular ion was calculated as an interstitial. The supercell has 93 atoms, and its images lie 10.5 Å apart. There, at one mean-value k-point, away from Γ, VASP relaxed 208 defect structures with PBEsol, and then, with r²SCAN, each defect's best at each charge that it held. A relaxation stops, often at its first step in the second functional, once it is predicted to gain under 4 meV more in the first or 8 meV in the second, and that gain is counted. One that runs out of steps may have up to 50 meV left. The size correction (after Kumagai and Oba) uses a static permittivity of 23 to 79 by axis.", "A limit is the Fermi level at which the first of these native defects costs nothing, and says nothing of whether a dopant dissolves or is shallow.", "The remaining notes are on the crystal's structure and ground state.", "With spin–orbit coupling a gap in r²SCAN is usually too narrow, so it needn't be nearer the real one than the gap without."], "caution": "The crystal's structure or ground state is in some doubt; see the notes after the results.", "values": {"host_band_gap_eV": 3.98, "p_type_limit_above_valence_band_eV": 1.82, "n_type_limit_below_conduction_band_eV": 0.83, "growth_for_these_limits": "the best for each doping"}, "structure": {"cell": {"a": 7.069, "b": 7.882, "c": 9.441, "alpha": 106.35, "beta": 94.35, "gamma": 112.91}, "sites": [["Ca", "1a", 0, 0, 0], ["Bi", "2i", 0.1975, 0.7113, 0.6714], ["Bi", "2i", 0.3491, 0.1334, 0.5214], ["Bi", "2i", 0.4205, 0.7896, 0.0699], ["V", "2i", 0.0553, 0.2704, 0.7635], ["V", "2i", 0.3363, 0.3845, 0.2543], ["O", "2i", 0.0611, 0.8052, 0.4214], ["O", "2i", 0.0961, 0.2243, 0.2652], ["O", "2i", 0.1181, 0.8355, 0.1341], ["O", "2i", 0.1653, 0.5232, 0.8351], ["O", "2i", 0.2462, 0.1882, 0.7595], ["O", "2i", 0.3366, 0.9094, 0.8939], ["O", "2i", 0.3449, 0.2925, 0.0697], ["O", "2i", 0.3565, 0.6188, 0.3082], ["O", "2i", 0.4488, 0.9651, 0.6286], ["O", "2i", 0.4675, 0.6226, 0.6332]], "relaxed_in": "r²SCAN", "starting_structure": "a calculated one from the Materials Cloud three-dimensional crystals database, as copied in the data set Massive Atomic Diversity"}, "ground_state": {"method": "r²SCAN", "program": "our DFT code", "energy_above_hull_meV_per_atom": 0, "magnetic_order": "none"}, "notes_on_the_results": {"notes": ["Aligned by the mean electrostatic potential, HSE06's valence-band top lies 0.47 eV below r²SCAN's, and its conduction-band bottom 0.43 eV above r²SCAN's, whose gap is 3.08 eV with the supercell's settings. These values leave out spin–orbit coupling, which narrows the ground state's gap by 0.16 eV. HSE06 can make a gap this wide too narrow, and both limits too hopeful. In our tests the limits were up to 0.7 eV too hopeful in main-group oxides and nitrides, and the gaps fell shortest in salts, while those of titanates and a tantalate were about right. The chemical potentials are bounded by the crystal's competing phases, calculated in our DFT code with r²SCAN at 0 K, and by O₂ at 1000 K and 1 bar, with free energies from CODATA and the NIST-JANAF tables. Any lower form of its own formula is ignored.", "p-type limit: 1.82 eV, counted from the valence-band top into the gap. With the Fermi level there, Bi on Ca (+) costs nothing. This is in the growth that favours p-type doping most, with chemical potentials, counted from the elements at 0 K, of −6.38 eV for Ca, −1.83 eV for Bi, −6.46 eV for V and −1.10 eV for O, in equilibrium with O₂ gas at 1000 K and 1 bar, solid BiVO₄ from the Materials Project and solid CaBiVO₅ from the Materials Project.", "In that growth, with the Fermi level at the valence-band top, the formation energies, in the order in which the donors would pin it, are −1.82 eV for Bi on Ca (+), −2.90 eV for the O vacancy (2+), −4.10 eV for the VO₄ vacancy (3+), −5.39 eV for Bi on O (5+), −4.13 eV for Ca on O (4+), −5.16 eV for interstitial V (5+), −7.02 eV for V on O (7+), −5.76 eV for V on O (6+, spin 1/2), −2.83 eV for V on Ca (3+), −1.84 eV for V on Bi (2+), −3.40 eV for interstitial V (4+, spin 1/2), −2.53 eV for interstitial Bi (3+), −3.98 eV for V on O (5+, spin 1), −1.59 eV for interstitial Ca (2+), −2.87 eV for Bi on O (4+, spin 1/2), −1.35 eV for V on Ca (2+, spin 1/2), −1.33 eV for Ca on O (3+, spin 1/2), −1.40 eV for V on O (4+, spin 3/2), −0.90 eV for Bi on O (3+), −0.17 eV for interstitial Bi (2+, spin 1/2), 0.17 eV for V on Bi (+, spin 1/2), 0.19 eV for the O vacancy (+, spin 1/2), 2.59 eV for V on O (3+, spin 1), 2.00 eV for Bi on O (2+, spin 1/2), 4.04 eV for O on Bi (3+), 3.21 eV for Ca on O (2+), 6.37 eV for O on V (3+), 4.32 eV for O on Bi (2+, spin 1/2), 2.17 eV for interstitial Ca (+, spin 1/2), 4.98 eV for V on O (2+, spin 1/2), 6.94 eV for O on V (2+, spin 1/2), 4.44 eV for Bi on O (+), 5.35 eV for O on Ca (+, spin 1/2), 5.36 eV for O on Bi (+), 6.47 eV for O on V (+) and 7.92 eV for V on O (+, spin 1). Where a defect costs more at a greater charge, by these energies it never takes that charge with the Fermi level in the gap. For a lower form of O on V (3+) there is only a rough estimate from PBEsol, by which it would pin the Fermi level later. Bi on Ca (+) has 7 O at 2.32 to 2.67 Å, where Ca had 6 O at 2.36 to 2.49 Å, and lies 0.3 Å off the site.", "n-type limit: 0.83 eV, counted from the conduction-band bottom into the gap. With the Fermi level there, Ca on Bi (−) and the Ca vacancy (2−) cost nothing. This is in the growth that favours n-type doping most, with chemical potentials, counted from the elements at 0 K, of −5.25 eV for Ca, 0.00 eV for Bi, −3.50 eV for V and −2.30 eV for O, in equilibrium with elemental Bi and solid BiVO₄ from the Materials Project.", "In that growth, with the Fermi level at the conduction-band bottom, the formation energies, in the order in which the acceptors would pin it, are −0.83 eV for Ca on Bi (−), −1.67 eV for the Ca vacancy (2−), −2.41 eV for the Bi vacancy (3−), −3.54 eV for O on Bi (5−), −3.11 eV for the V vacancy (5−), −2.05 eV for O on Ca (4−), −0.95 eV for interstitial O (2−), −0.67 eV for Ca on V (3−), −0.28 eV for Bi on V (2−), −0.53 eV for O on V (6−, spin 1/2), −0.28 eV for the V vacancy (4−, spin 1/2), 0.17 eV for O on V (5−), 0.22 eV for O on Ca (3−, spin 1/2), 1.29 eV for O on Bi (3−), 2.20 eV for O on V (4−, spin 1/2), 1.60 eV for O on Ca (2−), 2.43 eV for Bi on O (2−, spin 1/2), 1.33 eV for interstitial O (−, spin 1/2), 4.06 eV for O on V (3−), 2.96 eV for Ca on V (2−, spin 1/2), 1.83 eV for Bi on V (−, spin 1/2), 5.51 eV for V on O (3−, spin 1), 3.72 eV for O on Bi (2−, spin 1/2), 2.15 eV for the Ca vacancy (−, spin 1/2), 5.97 eV for V on O (2−, spin 3/2), 6.21 eV for O on V (2−, spin 1/2), 3.43 eV for Bi on O (−), 4.40 eV for O on Ca (−, spin 1/2), 5.99 eV for O on Bi (−), 6.14 eV for V on O (−, spin 1) and 9.19 eV for O on V (−, spin 1). Ca on Bi (−) has 8 O at 2.37 to 2.71 Å, where Bi had 7 O at 2.23 to 2.79 Å.", "Interstitial Bi (5+), interstitial Bi (4+), O on Ca (2+), Bi on Ca (3+) and Bi on Ca (2+) are left out, since each doesn't hold that charge here, and takes electrons from the valence band or from distant atoms. O on V (7−), Ca on O (2−), Ca on O (−) and Bi on O (3−) are left out, since each doesn't hold that charge here, and gives electrons to the conduction band or to distant atoms. Whether a defect holds a charge was tested only in PBEsol or r²SCAN, so a state that is left out might be held with the Fermi level between r²SCAN's band edge and HSE06's. One of the runs for V on O (2+, spin 1/2) gave no usable energy, so a cheaper form may have been missed. A hole or an electron in a wide orbital that is made of a band's own states is taken to move with that band's edge from r²SCAN to HSE06. The formation energies above include that change, which is 0.43 eV for interstitial Ca (+, spin 1/2), 0.47 eV for O on Ca (+, spin 1/2), 0.87 eV for Ca on O (2+), 0.47 eV for the Ca vacancy (−, spin 1/2) and 0.47 eV for Ca on V (2−, spin 1/2).", "The remaining notes are on the crystal's structure and ground state.", "The ground state's band edges weren't searched for again with spin–orbit coupling, so its gap with that may be too wide.", "Without spin–orbit coupling, a wide gap in r²SCAN of an oxide of Bi is typically within about 10% of the measured edge of absorption."]}, "run_times": {"this_property": ["Our DFT code, r²SCAN single point (31 atoms, 24 k-points): 11 s on 16 vCPUs (AMD EPYC).", "Our DFT code, HSE06 single point with band energies (31 atoms, 18 k-points, bands at 4 k-points): 3.7 min on 16 vCPUs (AMD EPYC).", "Our DFT code, r²SCAN single point with band energies (31 atoms, 48 k-points, bands at 4 k-points): 14 s on 16 vCPUs (AMD EPYC).", "Our DFT code, r²SCAN DFPT Γ-point phonons, permittivity and Born charges with their ground state (31 atoms, 24 k-points, further k-points of its own for the field's response): 2.0 min on 16 vCPUs (AMD EPYC).", "Our DFT code, r²SCAN DFPT Γ-point phonons with their ground state (31 atoms, 100 k-points): 6.3 min on 16 vCPUs (AMD EPYC).", "pydefect, finite-size charge corrections, 285 runs: 2 to 4 s each on 4 vCPUs, summing to 12 min.", "Its runs, timed or not, include those on the perfect crystal, and any on an element, but not those behind its hull of competing phases."]}}